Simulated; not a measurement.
{"formula": "Ag2ZnF6", "space_group": "P2_1/c", "property": "magnetic ground state among collinear orders", "method": {"name": "r²SCAN", "program": "dft", "known_error": "On insulators without a U in our tests, it told rightly whether a magnet has a net moment or is an antiferromagnet in 124 of 135, missed measured ordered moments by 0.4 μB on average, and gave an order to 9 of 22 that really have none. Its competing phases and elements may have used any of our builds. Put on one zero, their energies agreed within 0.13 meV per atom in nine of ten, but about one magnetic run in fifty ended in another state."}, "notes": ["The moments are spins alone, and a site's is that within a sphere whose radius is about 0.4 of its atom's shortest bond.", "A label such as F1 counts that element's sites, in the structure's order."], "caution": "Some of these results are doubtful; see the notes after them.", "values": {"magnetic_order": "antiferromagnetic", "kind_of_order_is_decided_in_this_method": true, "net_moment_μB_per_formula_unit": 0.0, "site_moments_μB": {"Ag": [0.52, -0.52], "F1": [0.1, -0.1], "F2": [0.11, -0.11]}, "list_of_orders": [{"order": "the ground state's order (spins opposed in none of the Ag–Ag pairs at 3.52 Å, none at 3.94 Å and all at 3.96 Å)", "energy_meV_per_magnetic_atom": -44}, {"order": "spins opposed in all of the Ag–Ag pairs at 3.52 Å, all at 3.94 Å and all at 3.96 Å", "energy_meV_per_magnetic_atom": -40}, {"order": "spins opposed in none of the Ag–Ag pairs at 3.52 Å, all at 3.94 Å and all at 3.96 Å", "energy_meV_per_magnetic_atom": -37}, {"order": "spins opposed in all of the Ag–Ag pairs at 3.52 Å, none at 3.94 Å and none at 3.96 Å", "energy_meV_per_magnetic_atom": -3.3}, {"order": "parallel spins", "energy_meV_per_magnetic_atom": 0}]}, "structure": {"cell": {"a": 5.507, "b": 5.167, "c": 10.424, "beta": 118.04}, "sites": [["Ag", "4e", 0.3049, 0.0658, 0.8128], ["Zn", "2a", 0, 0, 0], ["F", "4e", 0.0221, 0.2398, 0.363], ["F", "4e", 0.262, 0.695, 0.4555], ["F", "4e", 0.3526, 0.1478, 0.1827]], "relaxed_in": "r²SCAN", "starting_structure": "a calculated one from the Alexandria database"}, "ground_state": {"method": "r²SCAN", "program": "dft", "energy_above_hull_meV_per_atom": 70}, "notes_on_the_results": {"notes": ["By their coarse meshes of k-points, the list's energies can be several meV off.", "Spins are parallel out to 3.94 Å, and opposed in all of the Ag–Ag pairs at 3.96 Å and in none at 5.17 Å. The spins form (1 0 −2) layers 1.6 to 2.9 Å apart, two up and two down.", "This is the lowest state found from 20 collinear starts. The list's distances and energies, per Ag, are from rougher runs with fewer k-points, on one structure close to the final one. With the two compared states relaxed and with the full k-points, this state lies 33 meV per Ag below parallel spins. The list leaves out further states, from +4.5 up.", "Without a U, the gap in r²SCAN of a compound with moments on an open d shell can be several times too narrow."]}}